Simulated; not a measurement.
{"formula": "Co3In4", "space_group": "R-3m", "property": "Bader charges", "method": {"name": "r²SCAN, with Bader's analysis of the density", "program": "our DFT code", "known_error": "In our tests on over 100 crystals, our DFT code's and VASP's mean charges of an element differed by 0.01 e in the median, and by about 0.3 e at most, in perchlorates, where our DFT code's match a calculation with all the electrons."}, "notes": ["Sites are numbered by element in the order of the structure's list, and are given only where an element's atoms differ by 0.05 e or more.", "A Bader charge is not an oxidation state: in a salt it's usually smaller, and in an alloy it also counts how the atoms share the space.", "Our own script averages the atoms' charges, and gives any maximum of the density on a bond between two like atoms of a non-metal or metalloid to those atoms.", "Electrons between the atoms, as in an electride, count as an atom's unless the density has a maximum there.", "The remaining notes are on the crystal's structure and ground state.", "r²SCAN puts the magnetic metals Cr, Fe and Co too low in energy beside many of their compounds, so one that has been made can seem unstable, most of all where that element is among its competing phases.", "r²SCAN can give a metal moments that are too large, or that the real one lacks, and can choose the wrong order."], "caution": "The crystal's structure or ground state is in some doubt; see the notes after the results.", "values": {"mean_charges_e": {"Co": -0.31, "In": 0.23}, "charges_of_unlike_sites_e": {"Co1": -0.27, "Co2": -0.33}, "mean_basin_volumes_Å3": {"Co": 14.4, "In": 19.1}}, "structure": {"cell": {"a": 4.408, "c": 21.361}, "sites": [["Co", "3a", 0, 0, 0], ["Co", "6c", 0, 0, 0.2528], ["In", "6c", 0, 0, 0.1274], ["In", "6c", 0, 0, 0.3774]], "relaxed_in": "r²SCAN", "starting_structure": "a guess, made by putting other elements into a known structure and scaling its cell"}, "ground_state": {"method": "r²SCAN", "program": "our DFT code", "energy_above_hull_meV_per_atom": 146, "magnetic_order": "antiferromagnetic"}, "notes_on_the_results": {"notes": ["The remaining notes are on the crystal's structure and ground state.", "In its magnetic order, a distortion strains the crystal by up to 0.6% and shifts atoms by up to 0.02 Å, which is averaged out in the structure that is given."]}, "run_times": {"this_property": ["Our DFT code, r²SCAN single point with Bader charges (14 atoms, 432 k-points, spin-polarised): 1.7 min on 16 vCPUs (AMD EPYC)."]}}